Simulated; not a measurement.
{"formula": "TlMnZrTe3", "space_group": "Cmcm", "property": "Bader charges", "method": {"name": "r²SCAN+rVV10, with Bader's analysis of the density", "program": "our DFT code", "known_error": "In our tests on over 100 crystals, our DFT code's and VASP's mean charges of an element differed by 0.01 e in the median, and by about 0.3 e at most, in perchlorates, where our DFT code's match a calculation with all the electrons."}, "notes": ["A Bader charge is not an oxidation state: in a salt it's usually smaller, and in an alloy it also counts how the atoms share the space.", "Our own script averages the atoms' charges, and gives any maximum of the density on a bond between two like atoms of a non-metal or metalloid to those atoms.", "Electrons between the atoms, as in an electride, count as an atom's unless the density has a maximum there.", "The values leave out spin–orbit coupling.", "The remaining notes are on the crystal's structure and ground state.", "r²SCAN+rVV10 can give a metal moments that are too large, or that the real one lacks, and can choose the wrong order."], "caution": "The crystal's structure or ground state is in some doubt; see the notes after the results.", "values": {"mean_charges_e": {"Tl": 0.51, "Mn": 0.79, "Zr": 1.65, "Te": -0.98}, "mean_basin_volumes_Å3": {"Tl": 29.6, "Mn": 14.8, "Zr": 15.9, "Te": 37.6}}, "structure": {"cell": {"a": 4.14, "b": 15.256, "c": 10.962}, "sites": [["Tl", "4c", 0, 0.2454, 0.25], ["Mn", "4c", 0, 0.5418, 0.25], ["Zr", "4a", 0, 0, 0], ["Te", "4c", 0, 0.928, 0.25], ["Te", "8f", 0, 0.3649, 0.5442]], "relaxed_in": "r²SCAN+rVV10", "starting_structure": "a calculated one from the Alexandria database"}, "ground_state": {"method": "r²SCAN+rVV10", "program": "our DFT code", "energy_above_hull_meV_per_atom": 8, "magnetic_order": "ferrimagnetic", "kind_of_order_is_decided_in_this_method": false}, "notes_on_the_results": {"notes": ["The remaining notes are on the crystal's structure and ground state.", "The magnetic order is undecided, since the lowest states are too close to rank with confidence."]}, "run_times": {"this_property": ["Our DFT code, r²SCAN+rVV10 single point with Bader charges (12 atoms, 288 k-points, spin-polarised): 1.7 min on 16 vCPUs (Intel Xeon)."]}}